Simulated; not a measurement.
{"series": "Responses to fields and strains: ZrO2 with 2n Al on cation sites, n Si on cation sites and n anion vacancies, in a cell of 32 formula units, stress-free", "what_changes": "the number n", "about": "These values are gathered from the members' own records, and the series may have further members that aren't given here. A pair of members is compared in the methods that have both. The methods disagree on it if two put it in opposite orders, each by more than any stated margin, and it's otherwise too close to tell if one is within that margin. Signs are counted likewise. A percentage is null where the mean size is within the margin. Agreement between methods doesn't show that they're right.", "quantities": [{"quantity": "the polar phase's mean static permittivity", "methods_and_checks": ["DFT, for one domain at 0 K, from structures that the learned potential PET-MAD proposed. Each functional has its own relaxations. Against measurements, the static permittivity of stress-free cells in r²SCAN+rVV10 had errors of −31 to +145% (8 values) in HfO2 and its alloys and −11 to +27% (6 values) in ZrO2 and its alloys."], "members": [{"member": "n = 0 (Zr32O64)", "r²SCAN+rVV10": 25.0, "r²SCAN": 25.8, "PBEsol": 26.4, "LDA": 24.5, "HSE06": 24.8}, {"member": "n = 1 (Zr29Al2SiO63)", "note": "In every method the polar cell lies 28 to 33% of the way from the pure phase to the tetragonal phase, so its piezoelectric constants can be far from an undistorted one's.", "r²SCAN+rVV10": 30.6, "r²SCAN": 30.8, "PBEsol": 31.9, "LDA": 31.5, "HSE06": 29.3}, {"member": "n = 2 (Zr26Al4Si2O62)", "note": "In every method the polar cell lies 30 to 33% of the way from the pure phase to the tetragonal phase, so its piezoelectric constants can be far from an undistorted one's. In r²SCAN+rVV10 the polar cell would deform if it were wholly free, so its permittivity is only that of a held cell. The polar phase's ions don't respond linearly to fields of ±1 MV/cm in r²SCAN+rVV10, so its linear values may hold only for much smaller ones.", "r²SCAN": 28.1, "PBEsol": 29.0}]}, {"quantity": "the polar phase's e33, in C/m²", "methods_and_checks": ["DFT, for one domain at 0 K, from structures that the learned potential PET-MAD proposed. Each functional has its own relaxations. Signs are for an axis along the polarisation, as counted from the fluorite structure. This quantity wasn't checked against measurements in HfO2 or ZrO2."], "members": [{"member": "n = 0 (Zr32O64)", "r²SCAN+rVV10": -1.66, "r²SCAN": -1.48, "PBEsol": -1.56, "LDA": -1.78, "HSE06": -1.41}, {"member": "n = 1 (Zr29Al2SiO63)", "note": "In every method the polar cell lies 28 to 33% of the way from the pure phase to the tetragonal phase, so its piezoelectric constants can be far from an undistorted one's.", "r²SCAN+rVV10": -1.4, "r²SCAN": -1.21, "PBEsol": -1.4, "LDA": -1.68, "HSE06": -1.24}, {"member": "n = 2 (Zr26Al4Si2O62)", "note": "No value in r²SCAN+rVV10. It's unstable against some strain, so nothing that rests on its stiffness is given. In every method the polar cell lies 30 to 33% of the way from the pure phase to the tetragonal phase, so its piezoelectric constants can be far from an undistorted one's. In r²SCAN+rVV10 the polar cell would deform if it were wholly free. The polar phase's ions don't respond linearly to fields of ±1 MV/cm in r²SCAN+rVV10, so its linear values may hold only for much smaller ones.", "PBEsol": -1.29}]}, {"quantity": "the polar phase's d33 with its plane clamped, in pm/V", "methods_and_checks": ["DFT, for one domain at 0 K, from structures that the learned potential PET-MAD proposed. Each functional has its own relaxations. Signs are for an axis along the polarisation, as counted from the fluorite structure. This quantity wasn't checked against measurements in HfO2 or ZrO2."], "members": [{"member": "n = 0 (Zr32O64)", "r²SCAN+rVV10": -4.43, "r²SCAN": -3.9, "PBEsol": -4.29, "LDA": -4.76, "HSE06": -3.56}, {"member": "n = 1 (Zr29Al2SiO63)", "note": "In every method the polar cell lies 28 to 33% of the way from the pure phase to the tetragonal phase, so its piezoelectric constants can be far from an undistorted one's.", "r²SCAN+rVV10": -3.66, "r²SCAN": -2.96, "PBEsol": -4.38, "LDA": -5.47, "HSE06": -2.92}, {"member": "n = 2 (Zr26Al4Si2O62)", "note": "No value in r²SCAN+rVV10. It's unstable against some strain, so nothing that rests on its stiffness is given. In every method the polar cell lies 30 to 33% of the way from the pure phase to the tetragonal phase, so its piezoelectric constants can be far from an undistorted one's. In r²SCAN+rVV10 the polar cell would deform if it were wholly free. The polar phase's softest strain has a modulus of 10 GPa in r²SCAN and 21 GPa in PBEsol, so the constants d that involve it are uncertain. The polar phase's ions don't respond linearly to fields of ±1 MV/cm in r²SCAN+rVV10, so its linear values may hold only for much smaller ones.", "PBEsol": -4.56}]}, {"quantity": "the tetragonal phase's mean static permittivity", "methods_and_checks": ["DFT, for one domain at 0 K, from structures that the learned potential PET-MAD proposed. Each functional has its own relaxations. Against measurements, the static permittivity of stress-free cells in r²SCAN+rVV10 had errors of −31 to +145% (8 values) in HfO2 and its alloys and −11 to +27% (6 values) in ZrO2 and its alloys."], "members": [{"member": "n = 0 (Zr32O64)", "r²SCAN+rVV10": 48.7, "r²SCAN": 56.8, "PBEsol": 51.5, "LDA": 40.2, "HSE06": 52.3}, {"member": "n = 1 (Zr29Al2SiO63)", "note": "In r²SCAN+rVV10, r²SCAN and HSE06 the tetragonal cell has distorted with the cell's own period, and only 59 to 79% of the Hf and Zr that could have eight bonds keep them. That can halve its permittivity. In r²SCAN+rVV10 the tetragonal cell would deform if it were wholly free, so its permittivity is only that of a held cell. The other methods weren't tested for that.", "PBEsol": 36.8, "LDA": 33.8, "HSE06": 36.7}, {"member": "n = 2 (Zr26Al4Si2O62)", "r²SCAN+rVV10": 31.2, "r²SCAN": 39.5, "PBEsol": 32.1, "LDA": 32.7, "HSE06": 37.5}]}, {"quantity": "the monoclinic phase's mean static permittivity", "methods_and_checks": ["DFT, for one domain at 0 K, from structures that the learned potential PET-MAD proposed. Each functional has its own relaxations. Against measurements, the static permittivity of stress-free cells in r²SCAN+rVV10 had errors of −31 to +145% (8 values) in HfO2 and its alloys and −11 to +27% (6 values) in ZrO2 and its alloys."], "members": [{"member": "n = 0 (Zr32O64)", "r²SCAN+rVV10": 19.8, "r²SCAN": 20.1, "PBEsol": 20.6, "LDA": 19.5, "HSE06": 19.2}, {"member": "n = 1 (Zr29Al2SiO63)", "note": "In r²SCAN+rVV10 the monoclinic cell lies 28% of the way from the pure phase to the tetragonal phase, so its permittivity can be far from an undistorted one's.", "r²SCAN+rVV10": 19.0, "r²SCAN": 19.2, "PBEsol": 19.6, "LDA": 18.7, "HSE06": 18.5}, {"member": "n = 2 (Zr26Al4Si2O62)", "note": "In r²SCAN and HSE06 the monoclinic cell lies 26 to 27% of the way from the pure phase to the polar phase, so its permittivity can be far from an undistorted one's. The monoclinic phase's ions don't respond linearly to fields of ±1 MV/cm in r²SCAN+rVV10, so its linear values may hold only for much smaller ones.", "r²SCAN+rVV10": 20.3, "r²SCAN": 19.1, "PBEsol": 20.9, "LDA": 19.7, "HSE06": 18.1}], "agreement": {"margin": 0.2, "all methods": {"on_each_member's_sign": {"agree": 3, "disagree": 0}, "on_each_pair's_order": {"agree": 1, "disagree": 2}}, "r²SCAN against r²SCAN+rVV10": {"on_each_member's_sign": {"agree": 3, "disagree": 0}, "on_each_pair's_order": {"agree": 1, "disagree": 1, "too_close_to_tell": 1}, "mean_difference": -0.233, "mean_absolute_difference_as_percent_of_the_mean_size": 2.9, "mean_absolute_difference_in_changes_between_members_as_percent_of_their_mean_size": 115.4}, "PBEsol against r²SCAN+rVV10": {"on_each_member's_sign": {"agree": 3, "disagree": 0}, "on_each_pair's_order": {"agree": 3, "disagree": 0}, "mean_difference": 0.667, "mean_absolute_difference_as_percent_of_the_mean_size": 3.4, "mean_absolute_difference_in_changes_between_members_as_percent_of_their_mean_size": 15.4}, "LDA against r²SCAN+rVV10": {"on_each_member's_sign": {"agree": 3, "disagree": 0}, "on_each_pair's_order": {"agree": 2, "disagree": 0, "too_close_to_tell": 1}, "mean_difference": -0.4, "mean_absolute_difference_as_percent_of_the_mean_size": 2.0, "mean_absolute_difference_in_changes_between_members_as_percent_of_their_mean_size": 23.1}, "HSE06 against r²SCAN+rVV10": {"on_each_member's_sign": {"agree": 3, "disagree": 0}, "on_each_pair's_order": {"agree": 1, "disagree": 2}, "mean_difference": -1.1, "mean_absolute_difference_as_percent_of_the_mean_size": 5.6, "mean_absolute_difference_in_changes_between_members_as_percent_of_their_mean_size": 130.8}}}]}